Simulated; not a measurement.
{"formula": "Sr3Mn2Sn7", "space_group": "Cmmm", "property": "Bader charges", "method": {"name": "r²SCAN, with Bader's analysis of the density", "program": "our DFT code", "known_error": "In our tests on over 100 crystals, our DFT code's and VASP's mean charges of an element differed by 0.01 e in the median, and by about 0.3 e at most, in perchlorates, where our DFT code's match a calculation with all the electrons."}, "notes": ["Sites are numbered by element in the order of the structure's list, and are given only where an element's atoms differ by 0.05 e or more.", "A Bader charge is not an oxidation state: in a salt it's usually smaller, and in an alloy it also counts how the atoms share the space.", "Our own script averages the atoms' charges, and gives any maximum of the density on a bond between two like atoms of a non-metal or metalloid to those atoms.", "Electrons between the atoms, as in an electride, count as an atom's unless the density has a maximum there.", "The values leave out spin–orbit coupling.", "The remaining notes are on the crystal's structure and ground state.", "r²SCAN can give a metal moments that are too large, or that the real one lacks, and can choose the wrong order."], "structure": {"cell": {"a": 4.705, "b": 29.13, "c": 4.889}, "sites": [["Sr", "2a", 0, 0, 0], ["Sr", "4j", 0, 0.3178, 0.5], ["Mn", "4i", 0, 0.1294, 0], ["Sn", "2c", 0.5, 0, 0.5], ["Sn", "4i", 0, 0.2216, 0], ["Sn", "4i", 0, 0.4156, 0], ["Sn", "4j", 0, 0.0855, 0.5]], "relaxed_in": "r²SCAN", "starting_structure": "a calculated one from the Alexandria database"}, "values": {"mean_charges_e": {"Sr": 1.37, "Mn": 0.25, "Sn": -0.66}, "charges_of_unlike_sites_e": {"Sr1": 1.3, "Sr2": 1.4, "Sn1": -0.29, "Sn2": -0.94, "Sn3": -0.64, "Sn4": -0.58}, "mean_basin_volumes_Å3": {"Sr": 20.6, "Mn": 18.1, "Sn": 33.9}}, "ground_state": {"method": "r²SCAN", "program": "our DFT code", "energy_above_hull_meV_per_atom": 64, "magnetic_order": "antiferromagnetic"}, "run_times": {"this_property": ["Our DFT code, r²SCAN single point with Bader charges (24 atoms, 144 k-points, spin-polarised): 68 s on 16 vCPUs (AMD EPYC)."]}}